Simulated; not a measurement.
{"formula": "Y4RuPd", "space_group": "C2/c", "property": "Mössbauer parameters", "of": {"nucleus": "99Ru"}, "method": {"name": "r²SCAN", "program": "dft", "known_error": "In our tests its isomer shifts missed 11 measured ones by 0.06 mm/s on average, of a range of 1.9."}, "notes": ["The parameters are for atoms at rest. Velocities are for the γ ray of 89.4 keV. The coupling is eQVzz, for the excited level's tabulated quadrupole moment Q of +231 mb (Stone, IAEA, INDC(NDS)-0833, 2021).", "The hyperfine field rests on the calculated magnetic order, leaves out its orbital and dipolar parts, which can be as large, and isn't given as a value. In our tests on two oxides, with parallel spins, it was 0.9 and 2.9 times the measured one.", "The isomer shift is against Ru metal, from the density at the nucleus by a straight line that is fitted to the measured shifts of 11 sites. Four of those are complex ions, which we calculated in salts of our own choice. We haven't compared this nucleus's calculated couplings with measured ones.", "The gradients are those of the magnetic state, whose order, uneven filling of the orbitals or slight distortion can give a site a gradient or an asymmetry that the structure's symmetry forbids."], "caution": "The crystal's structure or ground state is in some doubt; see the notes after the results.", "values": {"sites": {"Ru": {"isomer_shift_mm_per_s": 0.19, "quadrupole_coupling_mm_per_s": 1.11, "Vzz_1e21_V_per_m2": 14.3, "asymmetry": 0.62, "Vzz_axis": "along b", "contact_hyperfine_field_T": null}}}, "structure": {"cell": {"a": 8.307, "b": 12.066, "c": 6.33, "beta": 103.98}, "sites": [["Y", "8f", 0.0977, 0.1741, 0.0315], ["Y", "8f", 0.1945, 0.4247, 0.4376], ["Ru", "4e", 0, 0.0016, 0.25], ["Pd", "4e", 0, 0.6275, 0.25]], "relaxed_in": "r²SCAN", "starting_structure": "a calculated one from the Alexandria database"}, "ground_state": {"method": "r²SCAN", "program": "dft", "energy_above_hull_meV_per_atom": 31, "magnetic_order": "ferromagnetic", "kind_of_order_is_decided_in_this_method": false}, "notes_on_the_results": {"notes": ["At Ru the calculation gives a contact hyperfine field of +1.2 T, counted as positive along the crystal's net spin moment.", "By Löwdin's projections, Ru's d orbitals hold 7.58 electrons, and dxy + dx²−y² − (dxz + dyz)/2 − dz² is −0.04, with z along the axis of Vzz. These counts move charge from anions to cations, so they compare only between sites with like neighbours, and to about 0.03 electron. A positive imbalance makes Vzz more positive, but uneven p orbitals, which aren't counted, often outweigh it.", "The remaining notes are on the crystal's structure and ground state.", "The magnetic order is undecided, since the lowest states are too close to rank with confidence. DFT often gives a metal weak moments that the real one lacks, so this one's may not be real."]}, "run_times": {"this_property": ["r²SCAN single point with electric field gradients, 2 runs (12 atoms, spin-polarised): 72 s (640 k-points) and 80 s (288 k-points) on 16 vCPUs.", "r²SCAN single point (12 atoms, 288 k-points, spin-polarised): 1.8 min on 16 vCPUs (Intel Xeon).", "Together these used 69 vCPU-minutes."]}}